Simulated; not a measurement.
{"material": "amorphous Ge₄₇Sb₉Se₂₉Te₁₅", "family": "selector and phase-change alloys", "design": {"base": "Ge", "second": "Te", "second_percent": 15, "third": "Sb", "third_percent": 9, "fourth": "Se", "fourth_percent": 29}, "nominal_atomic_percent": {"Ge": 47.0, "Sb": 9.0, "Se": 29.0, "Te": 15.0}, "method": "One cell of this glass, which learned potentials quenched from the melt and DFT then relaxed. One cell's values scatter about the glass's. The melts were cooled under a load, which was chosen to bring six trial glasses near their measured densities. So fast a quench leaves more disorder than a real glass has, and the composition may really crystallise or unmix. VASP then calculated the cells in r²SCAN+rVV10 at one k-point, without spin. A cell counts as relaxed if no force is over 0.15 eV/Å. A learned potential proposes how the ions follow a strain or a field, and directions in which it slides are pinned. That can leave one cell's modulus a fifth too high. The moduli are Voigt's averages, an upper bound. Neighbours are counted within 0.4 Å of the sum of their covalent radii but not across four-membered rings, and their means are over the atoms. The mean bond length averages each kind of bond's median. The formation energy is from the elements' crystals and molecules, whose runs had their own cutoff and k-meshes, with no correction. The electrons' responses are plain r²SCAN's. The spectrum is of independent electrons on a finer mesh, with the empty bands raised by HSE06's shift. Tauc's line is fitted where α is 100,000 to 400,000 per cm. The index is at 1550 nm, from that spectrum alone. The index leaves out the defects' absorption, below the Tauc gap or under 0.25 eV in r²SCAN. A nearly gapless cell's index can be a fifth from the others'.", "check_against_measurements": {"summary": "Against measurements on chalcogenide films and glasses, this method's mean error, and its root-mean-square error in a change, were: density 3% low and 4% (32 cases, and 1 with no value); Young's modulus 14% low and 20% (32 cases); index 7% high and 11% (18 cases); dielectric constant κ 4% high and 24% (8 cases, and 2 with no value); Tauc gap 22% low and 29% (27 cases). Over amorphous materials of all sorts, they were 1% high and 2% for 50 bond lengths, and 1% high and 13% for 53 coordination numbers. Between like materials the Tauc gap did no better than predicting no change. There were too few cases to judge dielectric constant κ. No formation energy or thermal conductivity was compared.", "properties": {"density": {"bar": "met", "least_change_taken_as_resolved": "10%"}, "Young's modulus": {"bar": "missed, with an error in a change of 20%, against a bar of 13% and 44% for predicting no change", "least_change_taken_as_resolved": "22%"}, "refractive index": {"bar": "missed, with an error in a change of 11%, against a bar of 3.5% and 22% for predicting no change", "least_change_taken_as_resolved": "13%"}, "mean bond length": {"bar": "missed, with an error in a change of 2.7% among films, against a bar of 2% and 22% for predicting no change", "least_change_taken_as_resolved": "4%"}, "mean coordination number": {"bar": "missed, with an error in a change of 13% (15% among films), against a bar of 10% and 69% for predicting no change", "least_change_taken_as_resolved": "17%"}}, "failed": {"Tauc gap, between like materials": "an error in a change of 29%, against a bar of 9% and 24% for predicting no change"}}, "atoms_in_the_cell": {"Ge": 47, "Sb": 8, "Se": 29, "Te": 15}, "density_g_per_cm3": 5.171, "youngs_modulus_gpa": 33.243, "mean_coordination": 2.99, "mean_bond_length_angstrom": 2.564, "formation_energy_ev_per_atom": -0.031, "bulk_modulus_gpa": 23.324, "shear_modulus_gpa": 13.166, "failures": [], "structure_from_the_learned_potential": {"cubic_cell_side_angstrom": 14.001, "positions_angstrom": {"Ge": [[0.084, 0.643, 4.036], [0.134, 1.228, 7.934], [7.62, 13.287, 3.154], [3.26, 12.486, 2.775], [4.953, 8.98, 7.42], [7.473, 5.718, 13.826], [3.574, 5.464, 13.942], [9.165, 4.537, 9.344], [8.563, 10.198, 4.732], [3.092, 5.358, 8.517], [7.328, 8.583, 8.092], [10.264, 9.713, 2.963], [13.594, 5.447, 11.48], [3.213, 0.688, 11.128], [8.556, 6.171, 5.325], [1.769, 13.299, 12.501], [8.206, 2.205, 9.246], [2.472, 3.246, 5.867], [12.654, 10.114, 3.524], [13.217, 9.002, 9.344], [13.702, 13.31, 11.311], [7.265, 6.218, 8.847], [3.602, 8.742, 1.98], [9.731, 0.012, 9.65], [6.654, 2.641, 5.364], [6.16, 9.909, 4.175], [12.128, 5.957, 7.944], [2.632, 11.028, 13.084], [6.128, 9.88, 10.887], [0.47, 3.156, 11.845], [9.017, 4.51, 1.511], [8.044, 2.821, 3.086], [9.869, 0.753, 0.886], [7.135, 13.384, 6.812], [6.684, 8.06, 12.623], [1.825, 13.004, 4.76], [11.364, 5.567, 10.255], [13.683, 12.891, 8.876], [12.689, 3.568, 5.378], [11.769, 11.858, 11.675], [11.527, 8.013, 13.419], [12.771, 11.55, 1.484], [12.641, 10.249, 13.332], [1.425, 0.723, 0.456], [12.084, 3.246, 1.913], [0.639, 11.081, 5.789], [3.879, 6.131, 4.326]], "Sb": [[12.39, 1.53, 11.837], [2.947, 7.384, 6.592], [13.044, 0.244, 1.561], [5.174, 3.9, 11.405], [5.588, 2.644, 8.749], [6.769, 13.871, 11.364], [9.466, 7.875, 1.182], [4.905, 13.877, 9.188]], "Se": [[6.577, 5.556, 6.655], [0.836, 2.965, 3.93], [13.938, 4.512, 7.314], [12.362, 11.653, 5.343], [7.723, 4.093, 12.007], [4.299, 3.753, 4.215], [7.923, 10.484, 9.401], [12.439, 8.138, 7.164], [9.057, 8.502, 6.418], [10.175, 4.881, 6.948], [0.68, 9.705, 12.282], [1.798, 11.069, 1.452], [10.299, 11.777, 1.744], [9.881, 13.256, 12.089], [10.387, 3.137, 0.014], [5.11, 6.349, 9.952], [5.91, 0.256, 4.719], [4.894, 10.896, 5.937], [5.611, 11.756, 12.332], [3.26, 0.745, 1.997], [7.317, 1.162, 1.408], [12.609, 1.002, 5.975], [13.152, 6.242, 13.694], [11.6, 1.747, 9.38], [9.108, 12.212, 5.805], [1.309, 3.116, 0.084], [2.228, 2.747, 10.282], [4.157, 9.882, 9.497], [5.632, 4.818, 1.133]], "Te": [[10.358, 1.601, 3.487], [2.165, 6.376, 2.284], [8.923, 1.507, 6.795], [1.256, 10.794, 8.302], [10.997, 5.591, 2.868], [4.1, 8.151, 13.366], [1.376, 6.882, 10.137], [11.452, 11.394, 9.072], [8.081, 9.929, 13.845], [5.972, 7.43, 3.189], [4.973, 1.355, 12.972], [2.73, 0.555, 6.625], [5.668, 11.391, 2.032], [0.827, 8.887, 4.425], [10.441, 7.881, 11.021]]}}, "structure_relaxed_by_dft": {"cubic_cell_side_angstrom": 14.025, "positions_angstrom": {"Ge": [[0.115, 0.545, 4.044], [0.1, 1.177, 7.931], [7.657, 13.366, 3.15], [3.251, 12.387, 2.743], [5.004, 9.029, 7.553], [7.351, 5.755, 13.99], [3.548, 5.512, 13.935], [9.145, 4.592, 9.386], [8.709, 10.149, 4.816], [2.997, 5.393, 8.462], [7.402, 8.715, 8.226], [10.351, 9.656, 2.976], [13.62, 5.414, 11.503], [3.181, 0.746, 11.169], [8.674, 6.337, 5.392], [1.744, 13.269, 12.475], [8.227, 2.238, 9.298], [2.465, 3.266, 5.897], [12.785, 10.079, 3.459], [13.292, 9.001, 9.331], [13.653, 13.263, 11.323], [7.277, 6.297, 8.868], [3.727, 8.81, 1.9], [9.698, 13.976, 9.509], [6.633, 2.61, 5.42], [6.311, 9.887, 4.237], [12.176, 5.912, 7.921], [2.682, 10.965, 12.884], [6.177, 10.129, 11.032], [0.398, 3.089, 11.798], [8.924, 4.498, 1.557], [7.978, 2.781, 3.121], [9.76, 0.803, 0.799], [7.065, 13.283, 6.805], [6.867, 8.048, 12.372], [1.902, 12.992, 4.794], [11.41, 5.593, 10.247], [13.739, 12.869, 8.873], [12.718, 3.487, 5.311], [11.71, 11.778, 11.617], [11.517, 7.95, 13.504], [12.725, 11.571, 1.437], [12.58, 10.223, 13.339], [1.382, 0.641, 0.436], [12.057, 3.186, 1.912], [0.695, 11.084, 5.817], [3.8, 6.292, 4.364]], "Sb": [[12.299, 1.482, 11.76], [2.922, 7.555, 6.675], [13.036, 0.229, 1.558], [5.174, 4.062, 11.471], [5.595, 2.764, 8.85], [6.732, 0.142, 11.689], [9.411, 7.875, 1.207], [5.018, 14.002, 9.354]], "Se": [[6.656, 5.683, 6.645], [0.861, 2.864, 3.942], [14.0, 4.485, 7.242], [12.428, 11.576, 5.315], [7.724, 4.157, 12.052], [4.258, 3.936, 4.281], [7.99, 10.66, 9.464], [12.634, 8.06, 7.126], [9.224, 8.58, 6.628], [10.17, 4.893, 6.976], [0.611, 9.65, 12.321], [1.919, 10.949, 1.298], [10.324, 11.794, 1.911], [9.831, 13.196, 11.983], [10.349, 3.19, 0.037], [5.053, 6.439, 9.854], [5.898, 0.251, 4.695], [5.003, 10.893, 5.95], [5.596, 12.007, 12.544], [3.18, 0.658, 2.036], [7.227, 1.165, 1.386], [12.611, 0.903, 5.922], [13.118, 6.138, 13.725], [11.647, 1.704, 9.245], [9.126, 12.256, 5.77], [1.291, 3.021, 0.003], [2.127, 2.71, 10.193], [4.215, 10.037, 9.589], [5.499, 4.658, 1.13]], "Te": [[10.278, 1.482, 3.459], [2.14, 6.512, 2.243], [8.819, 1.478, 6.8], [1.326, 10.784, 8.315], [10.97, 5.471, 2.952], [4.267, 8.106, 13.376], [1.421, 6.899, 10.26], [11.499, 11.411, 8.956], [8.185, 9.926, 13.784], [6.023, 7.418, 3.307], [4.756, 1.642, 13.09], [2.852, 0.574, 6.589], [5.726, 11.385, 2.116], [0.997, 8.929, 4.407], [10.551, 7.925, 11.035]]}}, "run_times": ["melt and quench on a learned NEP in LAMMPS, and an anneal on PET-MAD-S 1.6, 6 runs (99 to 101 atoms): 1,146 to 1,380 s each on 4 vCPUs (AMD EPYC).", "r²SCAN+rVV10 relaxation in VASP, 6 runs (99 to 101 atoms): 325 to 1,086 s each on 16 vCPUs (AMD EPYC, Intel Xeon).", "r²SCAN response to a field in VASP, 3 runs (99 to 101 atoms): 2,271 to 3,394 s each on 16 vCPUs (AMD EPYC, Intel Xeon).", "r²SCAN+rVV10 force constants in VASP, 3 runs (99 to 101 atoms): 465 to 536 s each on 16 vCPUs (AMD EPYC, Intel Xeon).", "r²SCAN+rVV10 elastic constants in VASP, 6 runs (99 to 101 atoms): 803 to 1,037 s each on 16 vCPUs (AMD EPYC, Intel Xeon).", "HSE06 levels in VASP, 4 runs (99 to 101 atoms): 133 to 235 s each on 16 vCPUs (AMD EPYC, Intel Xeon).", "r²SCAN optical spectrum in VASP, 4 runs (99 to 101 atoms): 362 to 657 s each on 16 vCPUs (AMD EPYC, Intel Xeon).", "r²SCAN response to a field in VASP, with no result: 59 s on 16 vCPUs (Intel Xeon)."]}